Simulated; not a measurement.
{"formula": "AsN", "space_group": "C2/m", "property": "relaxed structure and formation energy", "method": {"name": "r²SCAN+rVV10", "program": "our DFT code", "known_error": "On layered crystals in our tests, it missed measured formation enthalpies by 0.08 eV per atom and volumes by 1.9% on average. Its competing phases and elements may have used one too. Put on one zero, their energies agreed within 0.13 meV per atom in nine of ten, but about one magnetic run in fifty ended in another state."}, "notes": ["The hull is built from a list of measured and predicted phases of these elements, in the same method. Most of those were relaxed by a learned potential and then loosely by DFT, which in a few left the potential's cell as it was.", "The formation energy is relative to grey As and N₂ molecules.", "Our list of phases has no other structure of this formula, so none was compared.", "The gap in r²SCAN+rVV10 is typically 20 to 30% too narrow, by our tests."], "structure": {"cell": {"a": 6.188, "b": 3.562, "c": 9.017, "beta": 110.85}, "sites": [["As", "4i", 0.2087, 0, 0.0813], ["N", "4i", 0.0275, 0, 0.4486]], "relaxed_in": "r²SCAN+rVV10", "before_relaxation": {"source": "a calculated one from the Alexandria database", "space_group": "C2/m", "cell": {"a": 6.283, "b": 3.62, "c": 10.218, "beta": 107.85}, "sites": [["As", "4i", 0.2022, 0, 0.0717], ["N", "4i", 0.0196, 0, 0.4504]]}}, "values": {"formation_energy_eV_per_atom": -0.003, "energy_above_hull_meV_per_atom": 21, "cohesive_energy_eV_per_atom": 3.93, "band_gap_eV": 1.87, "gap_is_direct": false, "least_direct_gap_eV": 2.33, "density_g_per_cm3": 3.18, "volume_Å3_per_atom": 23.22, "magnetic_order": "none", "dimensions_of_bonding": 2, "is_polar": false, "nearest_neighbours_Å": {"N–N": 1.09, "As–As": 2.47}, "neighbours": {"As": "3 As (2 at 2.47 and 1 at 2.48 Å)", "N": "1 N at 1.09 Å"}, "lowest_mixture_of_other_formulas": [{"formula": "N2", "space_group": "P4_2/mnm", "share_of_atoms": 0.5, "formation_energy_eV_per_atom": -0.047, "structure_is_from": "the Materials Project"}, {"formula": "As", "share_of_atoms": 0.5}], "energy_above_that_mixture_meV_per_atom": 21}, "repeats": [{"of": "relaxation and ground state", "report": ["VASP relaxed AsN again in r²SCAN+rVV10, from our DFT code's structure but with its own starting spins, with VASP's own PAW files and energies of the elements. Our DFT code's values are in brackets.", "It has space group C2/m, with a = 6.190 Å (6.188 Å), b = 3.563 Å (3.562 Å), c = 9.016 Å (9.017 Å), β = 110.93° (110.85°), and no atom shifted by more than 0.002 Å within the cell.", "Formation energy: −0.001 eV per atom (−0.003).", "Volume: 23.22 Å³ per atom (23.22).", "Gap: 1.85 eV (1.87)."], "run_times": {"this_calculation": ["The learned potential PET-OMat, finite-difference Hessian to precondition DFT's relaxation, 2 runs (4 atoms): 8 to 12 s each on 4 vCPUs (AMD EPYC)."]}}], "notes_on_the_results": {"notes": ["DFT reaches this structure both by itself and after a learned potential has taken the relaxation's first steps. No distortion of lower symmetry was looked for, except any that an order of spins or orbitals brings, so the crystal may be unstable against one.", "The strongest bonds, judged by their lengths, form layers and separate N₂ groups, and the shortest contact between those is N–N at 3.13 Å. That joins two of one kind of part, and not parts of different kinds.", "No moments survive from a start with parallel spins.", "The band gap is indirect, from the zone-boundary point k = (0, 0, 0.5) to a point near k = (0.33, 0.33, −0.33). The least direct gap lies at a point near k = (0.27, 0.27, −0.1). Here k is in the reciprocal axes of the conventional cell."]}, "run_times": {"relaxation_and_ground_state": ["The learned potential PET-MAD, first guess at the structure, which DFT may not use (4 atoms): 19 s on 4 vCPUs (AMD EPYC).", "Our DFT code, r²SCAN+rVV10 single point, 2 runs (4 atoms, spin-polarised): 7 s (100 k-points) and 8 s (60 k-points) on 4 vCPUs (AMD EPYC).", "Our DFT code, r²SCAN+rVV10 relaxation, 5 runs (4 atoms): from 6 s (120 k-points, 2 steps) to 14 s (60 k-points, 15 steps) on 4 vCPUs (AMD EPYC), summing to 43 s.", "Our DFT code, r²SCAN+rVV10 relaxation (4 atoms, 405 k-points, 4 steps): 7 s on 16 vCPUs (AMD EPYC).", "Our DFT code, r²SCAN+rVV10 single point with band energies, 2 runs (4 atoms, 120 k-points): 7 s (bands at 46 k-points) and 9 s (bands at 166 k-points) on 4 vCPUs (AMD EPYC).", "Together these used 8.1 vCPU-minutes."]}}